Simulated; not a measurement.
{"formula": "PuB2", "space_group": "P6/mmm", "property": "Bader charges", "method": {"name": "r²SCAN, with Bader's analysis of the density", "program": "our DFT code", "known_error": "In our tests on over 100 crystals, our DFT code's and VASP's mean charges of an element differed by 0.01 e in the median, and by about 0.3 e at most, in perchlorates, where our DFT code's match a calculation with all the electrons."}, "notes": ["A Bader charge is not an oxidation state: in a salt it's usually smaller, and in an alloy it also counts how the atoms share the space.", "Our own script averages the atoms' charges, and gives any maximum of the density on a bond between two like atoms of a non-metal or metalloid to those atoms.", "Electrons between the atoms, as in an electride, count as an atom's unless the density has a maximum there.", "The values leave out spin–orbit coupling.", "The remaining notes are on the crystal's structure and ground state.", "A partly filled 5f shell has several states in r²SCAN, and a calculation can end in one that is up to 0.1 eV per atom above the lowest, with another gap and another ranking of the magnetic orders. In our tests, r²SCAN's volumes for metals with moments on plutonium ran from 6% too small to 10% too large.", "The ground state's moments on plutonium are the spins alone, without the orbital moments that spin–orbit coupling brings. The real moments on plutonium, and their order, may be quite different, and in many such metals they vanish.", "DFT can miss strong correlation in the 5f bands of plutonium, so the real states at the Fermi level may be quite different.", "r²SCAN can give a metal moments that are too large, or that the real one lacks, and can choose the wrong order."], "caution": "The crystal's structure or ground state is in some doubt; see the notes after the results.", "values": {"mean_charges_e": {"Pu": 1.18, "B": -0.59}, "mean_basin_volumes_Å3": {"Pu": 17.2, "B": 9.1}}, "structure": {"cell": {"a": 3.184, "c": 4.03}, "sites": [["Pu", "1a", 0, 0, 0], ["B", "2d", "1/3", "2/3", 0.5]], "relaxed_in": "r²SCAN", "starting_structure": "a measured one from the Crystallography Open Database"}, "ground_state": {"method": "r²SCAN", "program": "our DFT code", "energy_above_hull_meV_per_atom": 26, "magnetic_order": "antiferromagnetic"}, "notes_on_the_results": {"notes": ["The remaining notes are on the crystal's structure and ground state.", "In its magnetic order, a distortion strains the crystal by up to 0.8%, which is averaged out in the structure that is given."]}, "run_times": {"this_property": ["Our DFT code, r²SCAN single point with Bader charges (6 atoms, 1,188 k-points, spin-polarised): 72 s on 4 vCPUs (AMD EPYC)."]}}